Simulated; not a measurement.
{"material": "amorphous SiO₂/largely crystalline HfO₂ with an oxide layer of 50% In and 50% Li", "family": "dipole layers between amorphous silica and largely crystalline hafnia", "design": {"dopant": "Li", "codopant": "In", "share": 50}, "added_cations_1e14_per_cm2": {"In": 3.63, "Li": 3.63}, "method": "Learned potentials made this structure. NEP89 quenched the two films, and PET-MAD relaxed them, and then, with every mass set to 25 u, melted the middle of the stack at 5000 K, held it at 3200 K for 4.5 ps, cooled it to 1400 K in 9 ps and then to 100 K, and relaxed it. r²SCAN at 500 eV (PAW, Γ point, dipole correction) then relaxed it for up to 12 steps, towards 0.12 eV/Å. Atoms tagged 0 stayed where the potentials put them, and those tagged 2 moved as one body. The undoped stacks' and crystalline oxides' values were calculated beforehand in the DFT code, with the same PAW files. A threshold shift is the vacuum step of a blank, which is the same stack with a layer of HfO₂, less this stack's.", "check_against_measurements": "This method missed its check: for six elements, differences between mean shifts were 0.32 V off, where 0.25 was allowed and predicting no change gives 0.44. That supports a large change's direction, and not its size. The other quantities are unchecked. No measured shift was compared for In. No measured shift was compared for Li.", "limits": "There is no silicon channel, gate metal or fixed charge, and the layer was put at the interface by hand. The potentials have no explicit long-range electrostatics. PET-MAD's energies favour large dipoles more than r²SCAN's do, so it probably exaggerates differences between layers. The slab's free faces can set its gap. The melt's height is fixed by an assumed volume for each oxide, which the added thickness mostly repeats.", "note": "This is one small glass. Its step scatters from glass to glass by 0.6 to 1.2 V, depending on the layer, so only the mean of many is a prediction. A state's shares are as the DFT code divides it among the atoms, and another division would give other shares.", "zero_of_the_shifts": "The blank only adds HfO₂ to HfO₂, which should shift nothing, yet its vacuum step lies 0.26 ± 0.05 V from that of the stack with no layer, for an unknown cause. So the zero of these shifts is unsure by about that much, and those from the blank were mostly more negative than the measured ones.", "threshold_shift_of_all_cells_V": {"mean": -0.662, "standard_error": 0.074, "cells": 127, "mean_from_the_stack_with_no_layer": -0.394}, "r2SCAN": {"vacuum_step_hafnia_less_silica_eV": -1.602, "slab_gap_eV": 3.734, "highest_filled_state_shares": {"O": 0.95, "Si": 0.04, "Hf": 0.0, "Li": 0.0, "In": 0.01}, "lowest_empty_state_shares": {"O": 0.55, "Si": 0.05, "Hf": 0.05, "Li": 0.02, "In": 0.33}, "threshold_shift_V": 0.805, "largest_force_left_eV_per_angstrom": 0.867, "dopants": {"In": {"effective_coordination_number": 4.9, "oxygen_bond_angstrom": 2.159, "share_of_its_oxygens_on_Si": 0.71, "share_of_its_oxygens_on_Hf": 0.47}, "Li": {"effective_coordination_number": 2.98, "oxygen_bond_angstrom": 1.923, "share_of_its_oxygens_on_Si": 0.5, "share_of_its_oxygens_on_Hf": 0.5}}, "Si_O_Si_bridges": 42, "oxygens_on_one_Si": 12, "O_O_bonds": 0}, "structure_from_the_learned_potentials": {"cell_angstrom": [10.5, 10.5, 28.0], "elements": "O Si O O Si O O O Si O O O Si Si O O Si O O Si Si Si O O O O O O O Si Si O O Si O Si Si O Si O O O O O O O Si O O Si O Si O Si O Si O O O Si O O O Si O O Si Si O O O O O O Hf O O Hf O Hf O Hf O O Hf O O O O O O Hf O O Hf Hf O O Hf O Hf O O O O O O Hf Hf Hf O Hf O Hf Hf O Hf O O O O Hf O O O Hf Hf O O Hf O O O Hf O O Hf O O O Hf O O O O O Li In In In O Li O Li O O In O Li O", "tags": "1110100111100111100000000110110111001101000010001111101001101001000010112221222212112121221121211111221121111122211211221122122112221211122212211111111111111111", "positions_angstrom": [[5.606, 10.088, 11.432], [10.416, 10.017, 11.82], [5.946, 6.125, 9.149], [5.727, 4.44, 7.321], [1.958, 7.928, 11.858], [9.86, 3.636, 5.922], [4.069, 10.345, 7.66], [7.714, 8.091, 10.583], [4.702, 3.198, 13.14], [6.936, 3.865, 9.714], [5.64, 7.666, 12.517], [3.89, 1.062, 5.318], [5.192, 7.603, 6.106], [5.928, 1.135, 11.048], [0.716, 5.23, 10.34], [3.151, 5.845, 9.288], [1.544, 6.282, 9.373], [2.062, 2.992, 5.67], [9.553, 6.292, 6.08], [6.739, 4.906, 8.479], [4.602, 10.347, 6.115], [10.162, 10.208, 6.548], [0.714, 2.523, 7.858], [4.682, 3.587, 5.234], [3.867, 2.398, 7.576], [5.64, 7.373, 17.796], [2.444, 2.763, 11.667], [0.279, 1.008, 5.75], [8.868, 2.233, 9.017], [8.61, 8.75, 9.45], [3.622, 2.554, 5.957], [1.6, 7.658, 10.265], [5.109, 2.086, 12.053], [4.828, 8.65, 11.464], [6.201, 0.14, 6.282], [4.479, 6.776, 8.949], [8.767, 10.349, 14.262], [0.531, 1.748, 10.261], [4.22, 1.172, 8.602], [3.021, 0.968, 9.732], [7.399, 4.626, 5.346], [4.439, 8.884, 5.408], [8.222, 4.952, 7.793], [5.248, 6.187, 5.311], [5.539, 1.356, 9.471], [1.017, 6.368, 7.787], [5.783, 4.693, 5.729], [9.318, 7.638, 8.415], [9.357, 6.189, 12.188], [10.151, 4.931, 11.631], [1.359, 0.44, 11.998], [2.0, 1.48, 10.847], [9.286, 0.259, 12.701], [8.778, 4.847, 6.246], [3.292, 8.867, 12.018], [7.301, 9.563, 6.785], [8.658, 9.953, 6.006], [0.605, 8.658, 12.488], [2.272, 6.567, 12.658], [10.303, 7.266, 7.171], [7.45, 1.671, 11.123], [10.142, 0.188, 8.102], [4.367, 7.405, 7.476], [8.107, 2.896, 10.274], [7.586, 9.566, 8.388], [0.325, 8.695, 6.517], [10.347, 1.604, 8.869], [0.586, 2.57, 6.242], [9.151, 3.732, 11.183], [6.732, 8.081, 6.383], [9.777, 9.618, 10.368], [4.563, 8.007, 10.007], [8.822, 9.276, 20.752], [5.322, 6.553, 20.951], [1.823, 8.027, 22.337], [8.44, 7.582, 17.534], [3.564, 1.631, 22.761], [0.069, 0.191, 21.231], [5.316, 4.024, 20.755], [0.069, 5.44, 21.238], [7.54, 0.611, 14.985], [5.324, 8.026, 22.342], [3.682, 5.09, 19.117], [5.547, 10.121, 16.87], [7.07, 0.189, 21.238], [3.256, 8.164, 18.158], [7.068, 1.629, 22.766], [0.767, 2.636, 15.313], [0.072, 9.322, 22.704], [1.82, 6.552, 20.949], [3.629, 0.031, 19.125], [8.86, 3.649, 18.476], [1.819, 1.303, 20.945], [5.419, 2.314, 17.075], [8.816, 2.776, 22.342], [1.799, 9.542, 18.604], [3.039, 3.04, 17.512], [5.246, 4.939, 16.925], [7.127, 1.05, 17.03], [3.213, 5.104, 15.242], [1.817, 2.775, 22.338], [7.076, 9.322, 22.714], [8.806, 5.079, 16.989], [7.152, 2.506, 18.844], [3.572, 6.883, 22.761], [8.683, 2.428, 16.842], [5.668, 3.545, 14.402], [5.536, 3.761, 18.67], [0.007, 1.351, 16.624], [3.734, 6.512, 17.09], [0.069, 1.628, 22.762], [3.57, 5.44, 21.236], [8.821, 6.553, 20.95], [4.201, 3.388, 15.838], [1.798, 4.144, 18.622], [8.819, 1.306, 20.949], [10.306, 6.472, 17.332], [0.272, 2.79, 18.273], [3.574, 9.325, 22.712], [0.074, 6.88, 22.765], [1.776, 5.737, 17.352], [8.974, 9.22, 18.653], [5.328, 9.274, 20.756], [5.32, 1.302, 20.952], [7.027, 5.099, 18.942], [8.823, 8.026, 22.339], [7.069, 5.438, 21.239], [10.445, 5.227, 19.089], [0.038, 10.491, 19.21], [3.569, 0.189, 21.235], [7.06, 4.071, 22.716], [1.826, 9.274, 20.751], [0.22, 6.85, 15.412], [5.316, 2.777, 22.34], [7.043, 10.139, 19.018], [3.473, 2.512, 14.094], [5.171, 9.198, 18.551], [8.811, 4.026, 20.758], [7.074, 6.879, 22.766], [1.817, 4.024, 20.755], [7.063, 6.207, 16.869], [0.062, 4.071, 22.712], [3.565, 4.074, 22.713], [4.366, 4.67, 12.53], [8.898, 10.479, 17.21], [6.71, 6.503, 14.954], [3.431, 1.172, 17.602], [1.422, 2.378, 13.479], [1.402, 5.654, 14.333], [7.827, 7.528, 12.559], [1.715, 0.334, 17.131], [2.763, 4.733, 11.534], [10.205, 0.007, 15.028], [5.448, 8.856, 15.468], [8.493, 8.742, 14.067], [0.307, 8.148, 18.312], [4.846, 6.192, 13.955], [0.583, 4.337, 12.886], [10.406, 8.498, 14.579], [4.09, 7.514, 15.423]]}, "structure_after_r2SCAN": {"cell_angstrom": [10.5, 10.5, 28.0], "elements": "O Si O O Si O O O Si O O O Si Si O O Si O O Si Si Si O O O O O O O Si Si O O Si O Si Si O Si O O O O O O O Si O O Si O Si O Si O Si O O O Si O O O Si O O Si Si O O O O O O Hf O O Hf O Hf O Hf O O Hf O O O O O O Hf O O Hf Hf O O Hf O Hf O O O O O O Hf Hf Hf O Hf O Hf Hf O Hf O O O O Hf O O O Hf Hf O O Hf O O O Hf O O Hf O O O Hf O O O O O Li In In In O Li O Li O O In O Li O", "tags": "1110100111100111100000000110110111001101000010001111101001101001000010112221222212112121221121211111221121111122211211221122122112221211122212211111111111111111", "positions_angstrom": [[5.617, 10.061, 11.397], [10.532, 9.933, 11.636], [5.96, 6.139, 9.142], [5.727, 4.44, 7.321], [2.004, 7.816, 11.828], [9.86, 3.636, 5.922], [4.069, 10.345, 7.66], [7.815, 8.139, 10.678], [4.585, 3.179, 12.804], [6.898, 3.836, 9.688], [5.742, 7.659, 12.432], [3.89, 1.062, 5.318], [5.192, 7.603, 6.106], [5.961, 1.072, 10.931], [0.778, 5.161, 10.326], [3.169, 5.814, 9.257], [1.563, 6.248, 9.351], [2.062, 2.992, 5.67], [9.553, 6.292, 6.08], [6.739, 4.906, 8.479], [4.602, 10.347, 6.115], [10.162, 10.208, 6.548], [0.714, 2.523, 7.858], [4.682, 3.587, 5.234], [3.867, 2.398, 7.576], [5.925, 7.351, 17.463], [2.408, 2.733, 11.715], [0.279, 1.008, 5.75], [8.861, 2.218, 8.996], [8.626, 8.734, 9.447], [3.622, 2.554, 5.957], [1.64, 7.624, 10.227], [5.015, 2.046, 11.778], [4.867, 8.612, 11.435], [6.201, 0.14, 6.282], [4.479, 6.776, 8.949], [9.026, 10.59, 13.991], [0.535, 1.763, 10.259], [4.22, 1.172, 8.602], [3.052, 1.01, 9.722], [7.399, 4.626, 5.346], [4.439, 8.884, 5.408], [8.222, 4.952, 7.793], [5.248, 6.187, 5.311], [5.619, 1.253, 9.349], [1.017, 6.368, 7.787], [5.783, 4.693, 5.729], [9.318, 7.638, 8.415], [9.491, 6.197, 12.156], [10.178, 4.878, 11.613], [1.474, 0.299, 11.843], [2.014, 1.484, 10.829], [9.362, 0.253, 12.376], [8.778, 4.847, 6.246], [3.342, 8.741, 12.049], [7.301, 9.563, 6.785], [8.658, 9.953, 6.006], [0.659, 8.604, 12.412], [2.224, 6.424, 12.574], [10.303, 7.266, 7.171], [7.449, 1.664, 11.102], [10.142, 0.188, 8.102], [4.367, 7.405, 7.476], [8.089, 2.89, 10.241], [7.586, 9.566, 8.388], [0.325, 8.695, 6.517], [10.347, 1.604, 8.869], [0.586, 2.57, 6.242], [9.115, 3.763, 11.118], [6.732, 8.081, 6.383], [9.915, 9.526, 10.21], [4.559, 8.02, 9.972], [9.102, 9.302, 20.321], [5.602, 6.58, 20.52], [2.103, 8.054, 21.906], [8.686, 7.571, 17.212], [3.844, 1.658, 22.33], [0.349, 0.217, 20.8], [5.596, 4.05, 20.323], [0.349, 5.466, 20.807], [7.744, 0.813, 14.643], [5.604, 8.053, 21.91], [3.946, 5.208, 18.709], [5.717, 10.157, 16.474], [7.35, 0.216, 20.807], [3.539, 8.195, 17.725], [7.348, 1.655, 22.335], [1.316, 2.973, 15.481], [0.352, 9.349, 22.273], [2.1, 6.579, 20.518], [3.912, 0.027, 18.722], [9.054, 3.708, 18.166], [2.099, 1.33, 20.514], [5.786, 2.325, 16.571], [9.096, 2.802, 21.911], [2.103, 9.55, 18.178], [3.587, 3.004, 17.462], [5.548, 4.929, 16.524], [7.395, 1.057, 16.661], [3.455, 5.076, 15.03], [2.097, 2.801, 21.907], [7.356, 9.349, 22.283], [9.042, 5.07, 16.626], [7.358, 2.525, 18.5], [3.852, 6.909, 22.33], [8.989, 2.405, 16.613], [5.676, 3.628, 13.97], [5.738, 3.724, 18.244], [0.352, 1.468, 16.554], [4.01, 6.481, 16.755], [0.349, 1.654, 22.331], [3.85, 5.466, 20.805], [9.101, 6.58, 20.519], [4.366, 3.325, 15.516], [2.09, 4.146, 18.232], [9.099, 1.332, 20.518], [10.532, 6.481, 17.021], [0.53, 2.813, 18.123], [3.854, 9.352, 22.281], [0.354, 6.907, 22.334], [2.021, 5.743, 17.009], [9.265, 9.262, 18.182], [5.608, 9.3, 20.325], [5.6, 1.328, 20.521], [7.291, 5.1, 18.546], [9.103, 8.053, 21.908], [7.349, 5.465, 20.808], [10.706, 5.248, 18.712], [0.321, 10.599, 18.712], [3.849, 0.216, 20.804], [7.34, 4.098, 22.284], [2.106, 9.301, 20.32], [0.405, 6.767, 15.117], [5.596, 2.804, 21.909], [7.357, 10.183, 18.522], [3.537, 2.406, 13.907], [5.446, 9.178, 18.135], [9.091, 4.052, 20.326], [7.354, 6.906, 22.335], [2.097, 4.05, 20.324], [7.325, 6.202, 16.491], [0.342, 4.098, 22.28], [3.845, 4.101, 22.281], [4.279, 4.653, 12.206], [9.277, 10.41, 16.627], [7.097, 6.456, 14.504], [3.87, 1.05, 17.176], [1.31, 2.157, 13.541], [1.528, 5.33, 14.249], [7.979, 7.519, 12.69], [2.067, 0.311, 16.674], [2.646, 4.668, 11.33], [10.504, 0.804, 14.5], [5.27, 9.086, 14.973], [8.853, 8.955, 14.046], [0.581, 8.188, 17.928], [5.07, 6.036, 13.659], [0.498, 4.136, 12.865], [10.57, 8.283, 14.2], [4.416, 7.451, 15.094]]}, "run_times": ["melt and quench of 2 cells with the learned potential PET-MAD, 64 runs (160 atoms): 4,083 to 8,524 s each on 4 vCPUs (AMD EPYC).", "r²SCAN relaxation, 127 runs (160 atoms): 105 to 904 s each on 16 vCPUs (AMD EPYC, Intel Xeon).", "HSE06 single point, 4 runs (160 atoms): 442 to 1,433 s each on 16 vCPUs (AMD EPYC, Intel Xeon)."]}